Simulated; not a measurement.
{"formula": "Rb2Li2CeSe4", "space_group": "C2/m", "property": "electric field gradients and quadrupole couplings", "method": {"name": "r²SCAN+rVV10", "program": "dft", "known_error": "In our tests on 74 crystals, 83 quadrupole couplings of various elements lay typically 10% from the measured ones, and within 25% four times in five, though small ones can be far off."}, "notes": ["The gradients are for atoms at rest. Vzz is the tensor's principal value of largest size. A coupling is the size of eQVzz/h, for the isotope's tabulated quadrupole moment Q (Stone, IAEA, INDC(NDS)-0833, 2021). A site's number counts its element's sites in the structure's order.", "Spin–orbit coupling is left out, which can move the gradients at and beside Ce. In our tests it moved some heavy elements' by next to nothing, and Bi's in Bi₂Se₃ by over half.", "The remaining notes are on the crystal's structure and ground state.", "r²SCAN leaves the 4f electron of trivalent Ce at the Fermi level, which can make an insulator a metal. A partly filled 4f shell has several states in r²SCAN, and a calculation can end in one that is up to 0.1 eV per atom above the lowest."], "caution": "The crystal's structure or ground state is in some doubt; see the notes after the results.", "structure": {"cell": {"a": 15.489, "b": 4.296, "c": 7.879, "beta": 109.68}, "sites": [["Rb", "4i", 0.1378, 0, 0.5634], ["Li", "4i", 0.3185, 0, 0.0115], ["Ce", "2a", 0, 0, 0], ["Se", "4i", 0.1944, 0, 0.1661], ["Se", "4i", 0.4834, 0, 0.2312]], "relaxed_in": "r²SCAN+rVV10", "starting_structure": "a calculated one from the Alexandria database"}, "values": {"sites": {"Rb": {"Vzz_1e21_V_per_m2": -1.96, "asymmetry": 0.06, "isotope": "87Rb", "quadrupole_coupling_size_MHz": 6.32, "highest_NQR_line_MHz": 3.16}, "Li": {"Vzz_1e21_V_per_m2": -0.042, "asymmetry": 0.52, "Vzz_axis": "along b", "isotope": "7Li", "quadrupole_coupling_size_MHz": 0.04, "highest_NQR_line_MHz": 0.021}, "Ce": {"Vzz_1e21_V_per_m2": 7.46, "asymmetry": 0.11}, "Se1": {"Vzz_1e21_V_per_m2": -2.31, "asymmetry": 0.36}, "Se2": {"Vzz_1e21_V_per_m2": -1.67, "asymmetry": 0.13}}}, "ground_state": {"method": "r²SCAN+rVV10", "program": "dft", "energy_above_hull_meV_per_atom": 0, "magnetic_order": "none"}, "notes_on_the_results": {"notes": ["The remaining notes are on the crystal's structure and ground state.", "At its size, the gap in r²SCAN+rVV10 is typically 20 to 40% too narrow, by our tests, and can be under half the real one.", "Its Ce comes out tetravalent, with no moment, which is doubtful in a compound without N, O, F or Cl: in our tests Ce was trivalent in all 30 such compounds that had a gap and a measured structure, though most of their formulas ask for that. So the real crystal, if it exists, may have moments on Ce, and then a narrower gap or none, whatever the method's usual error."]}, "run_times": {"this_property": ["r²SCAN+rVV10 single point with electric field gradients (9 atoms, 160 k-points): 56 s on 4 vCPUs (Intel Xeon)."]}}